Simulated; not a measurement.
{"title": "A matched pair for the selective deposition of Mo: MoO₂Cl₂, with SiMe₃(NMe₂) as the inhibitor, on NH-covered TiN and on HfO₂", "precursor": "MoO₂Cl₂ [dichlorodioxomolybdenum]", "inhibitor": "SiMe₃(NMe₂) [(dimethylamino)trimethylsilane]", "co-reactant": "H₂ [hydrogen]", "series": ["Selective deposition: MoO₂Cl₂ [dichlorodioxomolybdenum], after SiMe₃(NMe₂) [(dimethylamino)trimethylsilane], on two surfaces. The first is each member in turn, and the second is amorphous HfO₂ with 6.7 OH per nm²"], "method": "Plane-wave PAW DFT, on periodic slabs. Learned potentials quenched any glass and proposed the poses and paths, and r²SCAN+rVV10 refined the lowest, so it gives the structures, bond lengths and charges. The other functionals' energies are single points on those structures, with hybrids only where the slab has a gap. A lower pose or path may exist, and only a few sorts of first reaction were searched. On a layer those were up to three sorts at what is left of the surface, and one attack on the inhibitor.", "known_errors": "Such calculations failed our test of whether they predict a measured selectivity. A kinetic rule, which we fixed beforehand, turned their energies into a call of growth on one surface, on the other, or with no selectivity. It was right for 22 of 50 published cases (44%), where always saying “no selectivity” is right for 25. Of the 25 selective cases it got 6 and had 3 backwards, and it called 9 of the other 25 selective. Where all the functionals agreed it was right for 19 of 38. On 24 further cases it got 11, as does that same guess. This tests the slabs, the energies and that rule together, and says nothing of any one energy's accuracy. The simpler comparisons of rates that are given here weren't tested themselves, and neither they nor the methods' agreement should be read as a forecast of whether or where a film grows. Each surface is one small, ideal patch, which is taken to stay as it is. A rate is that of the most reactive site that was found, however scarce, so a face with few such sites can seem as reactive as one with many. Steps, grain boundaries, dirt, later reactions, the precursor's decomposition in the gas and the growth of nuclei are left out, so a ratio of first steps' rates isn't a film's selectivity. This method's transition states missed our check against measurements: r²SCAN+rVV10 put 18 of 19, mostly of small molecules on silicon and metals, lower against the gas than experiments do, and was off by 0.38 eV on average (76% of their mean size, or 3.7 decades in a rate at 250 °C), and rev-vdW-DF2 by 0.30 eV (59%). A second check judged r²SCAN+rVV10's mean errors by pass marks that we fixed beforehand. Its measurements are mostly of small molecules, and its desorptions mostly of weakly bound ones, near 200 K. The 55 free-energy barriers to desorption from metals were 22% off, mostly too high, which passes, but is no better than guessing one value for all (rev-vdW-DF2 was 30% off, mostly too low, and misses). Without Au and Ag r²SCAN+rVV10's error is 32%, which would miss. The 31 on bare oxides and graphite were 18% off, which passes (rev-vdW-DF2 was 29% off, and misses). The 20 prefactors of desorption were 1.5 decades off, mostly too high, which only just passes, but is no better than guessing one value for all. The 16 free-energy barriers to a first reaction on metals were 26% off, mostly too low, which misses (rev-vdW-DF2 was 26% off, mostly too low, and misses). The 14 free-energy barriers to a layer's decomposition on metals were 51% off, mostly too high, which misses, and is no better than guessing one value for all (rev-vdW-DF2 was 50% off, and misses). The worst was four times too high, in a perfect layer that left its fragments no free site, and 3 more layers gave no value. The 10 chances that a precursor reacts at a collision were 4.2 decades off, too high in 8, which misses, and is no better than guessing one value for all (rev-vdW-DF2 was 4.0 decades off, too high in 8, and misses). About half of those references are our estimates from the dose that saturates a face, whereas the calculation is for its best site. The 12 chances that H₂ or CH₄ reacts at a collision with a metal were 1.6 decades off, too high in 12, which passes (rev-vdW-DF2 was 1.0 decades off, too high in 10, and passes). The 43 full layers' densities were 27% off, which misses. On metals the outcome was right for 42 of 43 molecules that react on heating, and 18 of 27 that leave whole, which misses. Another 5 of its slowest cases hadn't ended. No rate was checked for a precursor of Mo, Ru or Hf, on a native oxide, or for any precursor on a layer.", "definitions": "Energies are electronic ones, in eV, with no zero-point term. A binding energy, a top and a reaction energy count from the surface and the molecule apart, and are negative where they lie lower. A reaction's top is its highest saddle, or what stands in for one, and its products may lie higher still. Its barrier is that top above the whole molecule's bound state, as it's given. No barrier was searched between that state and the gas or a path's start, so the desorption barrier is taken as the binding's size. A reaction's values are those of the site where its path was followed, and its product may lie lower at another. A table of the fastest reaction's rates takes each method's own fastest at each temperature. But on a layer each reaction's way in from the gas was followed too, and gives the top where it's the harder step. A layer's loss counts from the intact layer, with any co-reactant apart. It's that of one of the better-held molecules, so a weaker one may go sooner, and the last ones later. A method that has no value for it is given r²SCAN+rVV10's in the fates. Those and the uptakes are a freshly dosed layer's, before any co-reactant. A star marks what is bound to the surface, and ·H a molecule or ligand that has taken up a hydrogen.", "rates": {"about": "Rates are by transition-state theory, from each named method's energies on r²SCAN+rVV10's structures, with a value for each temperature. The spread is the range of the methods' logarithms. rev-vdW-DF2 and optB88-vdW are close kin, so their agreement shows little. Gases are ideal, with their translation, rigid rotation, symmetry number and spin. Calculated vibrations are r²SCAN+rVV10's harmonic ones, of the whole molecule and of the surface's light atoms that it engages. A small imaginary one counts as real, and any under 50 cm⁻¹ is raised to that. Vibrations from the clean face are r²SCAN+rVV10's harmonic ones for the same sort of state without the inhibitor, so they leave out any entropy that crowding takes. Estimated vibrations come from a rule of ours, which turns a gas's rigid motions into soft vibrations and is fitted to calculated ones, so their prefactors are only typical ones. On 919 calculated states, most of them outside that fit, it misses the free energy's thermal part by 12% on average (about 13-fold in a rate at 280 °C), and by far more with bulky ligands, so it's shifted to match a like calculated state where there is one. Every site is taken to cover 0.2 nm², to match the calculated one, to ignore its neighbours and to trap each molecule that strikes it while it's empty. Desorption follows from that by detailed balance. “At once” marks a constant over kT/h, about 10¹³ s⁻¹, where this theory fails and no spread is given. A reaction's rate is how fast an unreacted site is converted for good, if that were its only reaction. A product can fall back until its by-product leaves, or until a further step uses it up, which is assumed to take a second. Only the time that a site spends unreacted is counted, so a rate can exceed that step's. A layer's group that leaves as a molecule counts as lost only once it's in the gas. The rate includes the wait for a molecule, so it can't exceed the collisions, and methods that all reach that limit may still differ on the barrier. Tunnelling, other conformers and a weakly bound molecule's free gliding are left out, so the spread isn't the whole error. These are single steps on an ideal face, and not rates of growth.", "celsius": [250, 400, 550], "pressures_Pa": {"precursor": 10, "inhibitor": 100, "co-reactant": 100}}, "surfaces": {"NH-covered TiN": {"is": "TiN(111), with a full layer of NH in the places of the next N", "note": "The full, ordered layer is an idealised ending.", "work_function_eV": {"r²SCAN+rVV10": 2.49}}, "HfO₂": {"is": "amorphous HfO₂ with 6.7 OH per nm²", "note": "This is one patch of 1.2 nm² of one glass, whose sites differ from each other and from other patches'.", "slab's_band_edges_from_the_vacuum_eV": {"r²SCAN+rVV10": {"highest_filled": -5.69, "lowest_empty": -1.4}, "HSE06-D3(BJ)": {"highest_filled": -6.39, "lowest_empty": -1.07}}}}, "precursor_on_the_clean_surfaces": {"NH-covered TiN": {"cell": "0.93 nm², 120 atoms before the gas, 3×3 k-points and 540 eV", "doubts": ["Some of these results are doubtful; see the notes after them."], "whole_molecule": {"held_by": "its charge, as an ion, with 2 hydrogen bonds between its O and the face's H and 1 hydrogen bond between its Cl and the face's H", "shortest_distances_Å": {"its O to the face's H": 2.18, "its Cl to the face's H": 2.59}, "bader_charge_of_the_bound_molecule_e": -0.63, "binding_energy_eV": {"r²SCAN+rVV10": -1.15, "rev-vdW-DF2": -0.91, "optB88-vdW": -1.08, "spread": "0.24 eV (21%)"}, "vibrations": "calculated", "desorption": {"log10_prefactor_per_second_at_400_C": 15.8, "log10_rate_constant_per_second": {"r²SCAN+rVV10": [6.0, 8.2, 9.5], "rev-vdW-DF2": [8.3, 10.0, 11.0], "optB88-vdW": [6.7, 8.7, 10.0], "spread": [2.3, 1.8, 1.5]}}}, "fastest_reaction_by_r²SCAN+rVV10_at_400_C": {"equation": "N–H* + MoO₂Cl₂ → N–MoO₂Cl* + HCl", "sort": "exchange of its Cl with the face's N–H", "lengths_at_its_top_Å": {"N–H, parting": 1.52, "H–Cl, forming": 1.52, "Mo–N, forming": 1.97}, "reaction_energy_with_the_by_product_in_the_gas_eV": {"r²SCAN+rVV10": -0.97, "rev-vdW-DF2": -0.87, "optB88-vdW": -0.95, "spread": "0.10 eV (10%)"}, "desorption_barrier_of_the_by_product_eV": {"r²SCAN+rVV10": 0.25, "rev-vdW-DF2": 0.21, "optB88-vdW": 0.26, "spread": "0.05 eV (20%)"}, "vibrations": "calculated", "log10_prefactor_per_second_at_400_C": 11.4}, "other_reactions": [{"equation": "N–H* + MoO₂Cl₂ → N–MoOCl₂(OH)*", "doubts": ["Some of these results are doubtful; see the notes after them."], "r²SCAN+rVV10": {"reaction_energy_eV": -1.49}, "notes_on_the_results": {"doubts": ["At 400 °C its product mostly falls back.", "Its reaction energy is that of a lower form of the product, to which no way was calculated."]}}], "notes_on_the_results": {"doubts": ["The bound molecule is an ion, with a Bader charge of -0.6 e and no bond to the face. Its periodic images repel it, so a lone one would bind more strongly."]}}, "HfO₂": {"cell": "1.19 nm², 105 atoms before the gas, 1×1 k-points and 540 eV", "doubts": ["Some of these results are doubtful; see the notes after them."], "whole_molecule": {"held_by": "2 bonds between its Mo and the face's O, 1 bond between its O and the face's Hf, 1 hydrogen bond between its Cl and the face's H and 1 hydrogen bond between its O and the face's H", "shortest_distances_Å": {"its Mo to the face's O": 2.07, "its O to the face's Hf": 2.21, "its Cl to the face's H": 2.14}, "its_most_stretched_bond": "Mo–Cl, by 9%", "bader_charge_of_the_bound_molecule_e": -0.22, "binding_energy_eV": {"r²SCAN+rVV10": -1.92, "rev-vdW-DF2": -1.5, "optB88-vdW": -1.7, "HSE06-D3(BJ)": -1.88, "ωB97M-V": -1.86, "spread": "0.42 eV (22%)"}, "vibrations": "calculated", "desorption": {"log10_prefactor_per_second_at_400_C": 18.1, "log10_rate_constant_per_second": {"r²SCAN+rVV10": [0.8, 4.7, 7.1], "rev-vdW-DF2": [4.8, 7.8, 9.7], "optB88-vdW": [3.0, 6.4, 8.5], "HSE06-D3(BJ)": [1.3, 5.0, 7.4], "ωB97M-V": [1.4, 5.1, 7.5], "spread": [4.0, 3.1, 2.6]}}}, "fastest_reaction_by_r²SCAN+rVV10_at_400_C": {"equation": "O–H* + MoO₂Cl₂ → O–MoO₂Cl* + HCl", "doubts": ["Some of these results are doubtful; see the notes after them."], "sort": "exchange of its Cl with the face's O–H", "lengths_at_its_top_Å": {"O–H, parting": 1.37, "H–Cl, forming": 1.44, "Mo–O, forming": 1.89}, "reaction_energy_with_the_by_product_in_the_gas_eV": {"r²SCAN+rVV10": -1.02, "rev-vdW-DF2": -0.77, "optB88-vdW": -0.89, "HSE06-D3(BJ)": -1.1, "ωB97M-V": -1.01, "spread": "0.33 eV (32%)"}, "the_same_with_the_product_settled_to_a_lower_form_which_the_rates_do_not_use_eV": {"r²SCAN+rVV10": -1.22, "rev-vdW-DF2": -0.93, "optB88-vdW": -1.05, "HSE06-D3(BJ)": -1.31, "ωB97M-V": -1.21, "spread": "0.38 eV (31%)"}, "desorption_barrier_of_the_by_product_eV": {"r²SCAN+rVV10": 0.36, "rev-vdW-DF2": 0.33, "optB88-vdW": 0.36, "HSE06-D3(BJ)": 0.38, "ωB97M-V": 0.28, "spread": "0.10 eV (28%)"}, "vibrations": "calculated", "log10_prefactor_per_second_at_400_C": 12.4, "notes_on_the_results": {"doubts": ["An approximate top stands in for its transition state, so its rate is rough.", "Its top is a saddle that a separate search of ours found, and wasn't converged again here."]}}, "other_reactions": [{"equation": "MoO₂Cl₂ → MoO₂Cl* + Cl*", "doubts": ["Some of these results are doubtful; see the notes after them."], "r²SCAN+rVV10": {"reaction_energy_eV": -1.87}, "notes_on_the_results": {"doubts": ["At 400 °C its product mostly falls back.", "One of its bonds parts where no saddle was located, so its saddle is that of another stage.", "Its saddle is very loose, or another motion's."]}}, {"equation": "O–H* + MoO₂Cl₂ → O–MoOCl₂(OH)*", "doubts": ["Some of these results are doubtful; see the notes after them."], "r²SCAN+rVV10": {"reaction_energy_eV": -1.96}, "notes_on_the_results": {"doubts": ["At 400 °C its product mostly falls back.", "Its reaction energy is that of a lower form of the product, to which no way was calculated."]}}], "notes_on_the_results": {"doubts": ["D3's coefficients for Mo switch near these structures, by a step of about 0.09 eV for each such atom, so HSE06-D3(BJ)'s values are less sure."]}}}, "inhibitor_on_the_clean_surfaces": {"NH-covered TiN": {"cell": "0.93 nm², 120 atoms before the gas, 3×3 k-points and 540 eV", "whole_molecule": {"held_by": "1 hydrogen bond between its N and the face's H", "shortest_distances_Å": {"its N to the face's H": 2.19}, "bader_charge_of_the_bound_molecule_e": 0.01, "binding_energy_eV": {"r²SCAN+rVV10": -0.66, "rev-vdW-DF2": -0.58, "optB88-vdW": -0.78, "spread": "0.20 eV (30%)"}, "vibrations": "calculated", "desorption": {"log10_rate_constant_per_second": {"r²SCAN+rVV10": [12.3, "at once", "at once"], "rev-vdW-DF2": [13.0, "at once", "at once"], "optB88-vdW": [11.1, 12.5, "at once"], "spread": [1.9, null, null]}}}, "fastest_reaction_by_r²SCAN+rVV10_at_400_C": {"equation": "N–H* + SiMe₃(NMe₂) → N–SiMe₃* + HNMe₂", "sort": "exchange of its NMe₂ with the face's N–H", "lengths_at_its_top_Å": {"N–H, parting": 2.29, "H–N, forming": 1.04, "Si–N, forming": 2.26}, "barrier_eV": {"r²SCAN+rVV10": 2.52, "rev-vdW-DF2": 2.47, "optB88-vdW": 2.52, "spread": "0.05 eV (2%)"}, "top_eV": {"r²SCAN+rVV10": 1.86, "rev-vdW-DF2": 1.89, "optB88-vdW": 1.74, "spread": "0.15 eV (8%)"}, "reaction_energy_with_the_by_product_in_the_gas_eV": {"r²SCAN+rVV10": -0.36, "rev-vdW-DF2": -0.27, "optB88-vdW": -0.37, "spread": "0.10 eV (28%)"}, "desorption_barrier_of_the_by_product_eV": {"r²SCAN+rVV10": 0.47, "rev-vdW-DF2": 0.42, "optB88-vdW": 0.54, "spread": "0.12 eV (26%)"}, "vibrations": "calculated", "log10_prefactor_per_second_at_400_C": 9.1}, "log10_rate_of_the_fastest_reaction_per_site_per_second": {"r²SCAN+rVV10": [-22.8, -18.4, -15.6], "rev-vdW-DF2": [-23.1, -18.7, -15.8], "optB88-vdW": [-21.7, -17.6, -14.9], "spread": [1.4, 1.1, 0.9]}}, "HfO₂": {"cell": "1.19 nm², 105 atoms before the gas, 1×1 k-points and 540 eV", "whole_molecule": {"held_by": "1 bond between its N and the face's Hf", "shortest_distances_Å": {"its N to the face's Hf": 2.73}, "its_most_stretched_bond": "Si–N, by 4%", "bader_charge_of_the_bound_molecule_e": 0.02, "binding_energy_eV": {"r²SCAN+rVV10": -1.17, "rev-vdW-DF2": -0.89, "optB88-vdW": -1.18, "HSE06-D3(BJ)": -1.27, "ωB97M-V": -1.31, "spread": "0.42 eV (36%)"}, "vibrations": "calculated", "desorption": {"log10_prefactor_per_second_at_400_C": 19.1, "log10_rate_constant_per_second": {"r²SCAN+rVV10": [9.3, 11.5, 12.9], "rev-vdW-DF2": [12.1, "at once", "at once"], "optB88-vdW": [9.3, 11.5, 12.8], "HSE06-D3(BJ)": [8.4, 10.8, 12.3], "ωB97M-V": [8.0, 10.5, 12.0], "spread": [4.1, null, null]}}}, "fastest_reaction_by_r²SCAN+rVV10_at_400_C": {"equation": "O–H* + SiMe₃(NMe₂) → O–SiMe₃* + HNMe₂", "sort": "exchange of its NMe₂ with the face's O–H", "lengths_at_its_top_Å": {"O–H, parting": 1.67, "H–N, forming": 1.04, "Si–O, forming": 1.85}, "barrier_eV": {"r²SCAN+rVV10": 0.76, "rev-vdW-DF2": 0.59, "optB88-vdW": 0.73, "HSE06-D3(BJ)": 0.84, "ωB97M-V": 0.98, "spread": "0.39 eV (51%)"}, "top_eV": {"r²SCAN+rVV10": -0.41, "rev-vdW-DF2": -0.29, "optB88-vdW": -0.45, "HSE06-D3(BJ)": -0.43, "ωB97M-V": -0.33, "spread": "0.16 eV (39%)"}, "reaction_energy_with_the_by_product_in_the_gas_eV": {"r²SCAN+rVV10": -0.96, "rev-vdW-DF2": -0.85, "optB88-vdW": -0.94, "HSE06-D3(BJ)": -1.02, "ωB97M-V": -0.95, "spread": "0.17 eV (18%)"}, "desorption_barrier_of_the_by_product_eV": {"r²SCAN+rVV10": 0.95, "rev-vdW-DF2": 0.84, "optB88-vdW": 1.01, "HSE06-D3(BJ)": 0.97, "ωB97M-V": 0.93, "spread": "0.17 eV (18%)"}, "vibrations": "calculated", "log10_prefactor_per_second_at_400_C": 11.7}, "log10_rate_of_the_fastest_reaction_per_site_per_second": {"r²SCAN+rVV10": [0.4, -0.3, -0.6], "rev-vdW-DF2": [-0.8, -1.1, -1.4], "optB88-vdW": [0.7, 0.0, -0.4], "HSE06-D3(BJ)": [0.5, -0.1, -0.5], "ωB97M-V": [-0.4, -0.9, -1.1], "spread": [1.5, 1.1, 1.0]}, "other_reactions": [{"equation": "SiMe₃(NMe₂) → SiMe₃* + NMe₂*, with further changes of bonds", "doubts": ["Some of these results are doubtful; see the notes after them."], "r²SCAN+rVV10": {"top_eV": 0.26, "reaction_energy_eV": -1.41}, "notes_on_the_results": {"doubts": ["Bonds other than its own changed too, and the energies include that.", "Its reaction energy is that of a lower form of the product, to which no way was calculated."]}}]}}, "inhibitor_layers": {"NH-covered TiN": {"no_layer": "No layer was built, since by r²SCAN+rVV10 the whole molecule leaves within a second even at 100 °C, and no reaction that was found would leave a lasting product within an hour at 1 kPa and up to 400 °C."}, "HfO₂": {"height_Å": 3.5, "bonds_to_the_face": {"Si–O": {"for_each_molecule": 1.0, "mean_Å": 1.66}}, "share_of_the_face_hidden_from_above": 0.76, "widest_opening_from_above_Å": 3.5, "widest_opening_with_one_missing_Å": 5.1, "face's_protons_left_in_the_cell": {"O–H": 5}, "energy_of_adding_the_first_eV": {"r²SCAN+rVV10": -1.02, "rev-vdW-DF2": -0.89, "optB88-vdW": -1.01, "HSE06-D3(BJ)": -1.08, "ωB97M-V": -1.03, "spread": "0.19 eV (19%)"}, "loss_by_heat": {"equation": "C₃H₉OSi* + H* → C₃H₁₀OSi", "top_eV": {"r²SCAN+rVV10": 0.8, "rev-vdW-DF2": 0.73, "optB88-vdW": 0.74, "HSE06-D3(BJ)": 0.8, "ωB97M-V": 0.88, "spread": "0.15 eV (19%)"}, "note": "In r²SCAN+rVV10 its top is crossed far faster than this, and the rate is set by the escape of what leaves.", "reaction_energy_with_the_by_product_adsorbed_eV": {"r²SCAN+rVV10": 0.79, "rev-vdW-DF2": 0.72, "optB88-vdW": 0.72, "HSE06-D3(BJ)": 0.78, "ωB97M-V": 0.82, "spread": "0.10 eV (13%)"}, "reaction_energy_with_the_by_product_in_the_gas_eV": {"r²SCAN+rVV10": 2.28, "rev-vdW-DF2": 2.02, "optB88-vdW": 2.25, "HSE06-D3(BJ)": 2.31, "ωB97M-V": 2.36, "spread": "0.34 eV (15%)"}, "vibrations": "calculated", "log10_rate_per_molecule_per_second": {"r²SCAN+rVV10": [-2.8, 1.8, 4.7], "rev-vdW-DF2": [-0.3, 3.8, 6.3], "optB88-vdW": [2.0, 4.9], "HSE06-D3(BJ)": [-3.1, 1.6, 4.5], "ωB97M-V": [-3.6, 1.2, 4.2]}}, "loss_by_H₂": {"equation": "C₃H₉OSi* + H₂ → C₃H₁₀OSi + H*", "top_eV": {"r²SCAN+rVV10": 1.52, "rev-vdW-DF2": 1.53, "optB88-vdW": 1.58, "HSE06-D3(BJ)": 1.52, "ωB97M-V": 1.61, "spread": "0.09 eV (6%)"}, "reaction_energy_with_the_by_product_in_the_gas_eV": {"r²SCAN+rVV10": 2.01, "rev-vdW-DF2": 1.93, "optB88-vdW": 2.15, "HSE06-D3(BJ)": 1.98, "ωB97M-V": 1.98, "spread": "0.22 eV (11%)"}, "vibrations": "calculated", "log10_rate_per_molecule_per_second": {"r²SCAN+rVV10": [-12.2, -8.9, -6.7], "rev-vdW-DF2": [-12.3, -8.9, -6.8], "optB88-vdW": [-12.9, -9.3, -7.1], "HSE06-D3(BJ)": [-12.2, -8.8, -6.7], "ωB97M-V": [-13.1, -9.6, -7.3], "spread": [0.9, 0.8, 0.6]}}}}, "precursor_on_a_full_layer": {"HfO₂": {"note": "These take the layer as given, though r²SCAN+rVV10 doesn't show it to stay at 400 or 550 °C.", "cell": "1.19 nm², with 141 atoms in the slab and its layer, 1×1 k-points and a cutoff of 540 eV", "not_searched": ["The clean face's reaction O–H* + MoO₂Cl₂ → O–MoOCl₂(OH)* wasn't searched here."], "whole_molecule": {"held_by": "bonding of its Mo to the face's O and hydrogen bonding of its O to the face's H", "shortest_distances_Å": {"its O to the face's H": 1.75, "its Mo to the face's O": 2.07}, "height_of_its_Mo_above_the_undisturbed_layer's_highest_heavy_atom_Å": -3.2, "bader_charge_of_the_bound_molecule_e": -0.25, "binding_energy_eV": {"r²SCAN+rVV10": -1.19, "rev-vdW-DF2": -0.83, "optB88-vdW": -1.09, "HSE06-D3(BJ)": -1.43, "spread": "0.60 eV (50%)"}, "vibrations": "estimated", "desorption": {"log10_prefactor_per_second_at_400_C": 17.8, "log10_rate_constant_per_second": {"r²SCAN+rVV10": [6.8, 9.2, 10.8], "rev-vdW-DF2": [10.3, 12.0, 13.0], "optB88-vdW": [7.7, 10.0, 11.4], "HSE06-D3(BJ)": [4.5, 7.5, 9.4], "spread": [5.8, 4.5, 3.6]}}}, "fastest_reaction_by_r²SCAN+rVV10_at_400_C": {"equation": "O–H* + MoO₂Cl₂ → O–MoO₂Cl* + HCl", "doubts": ["Some of these results are doubtful; see the notes after them."], "sort": "exchange of its Cl with the face's O–H", "lengths_at_its_top_Å": {"O–H, parting": 2.22, "H–Cl, forming": 1.3, "Mo–O, forming": 1.89}, "barrier_eV": {"r²SCAN+rVV10": 0.88, "rev-vdW-DF2": 0.82, "optB88-vdW": 0.8, "HSE06-D3(BJ)": 0.85, "spread": "0.08 eV (9%)"}, "top_eV": {"r²SCAN+rVV10": -0.32, "rev-vdW-DF2": -0.01, "optB88-vdW": -0.29, "HSE06-D3(BJ)": -0.58, "spread": "0.57 eV (178%)"}, "reaction_energy_with_the_by_product_in_the_gas_eV": {"r²SCAN+rVV10": -0.33, "rev-vdW-DF2": -0.16, "optB88-vdW": -0.36, "HSE06-D3(BJ)": -0.64, "spread": "0.48 eV (145%)"}, "vibrations": "calculated and from the clean face and estimated", "log10_prefactor_per_second_at_400_C": 13.2, "notes_on_the_results": {"doubts": ["Its saddle wasn't followed down to the reactants and the products.", "In the learned potential its products didn't keep the equation's bonds while they lay together on the surface, so only their energy apart is given.", "Other bonds changed too, or an inhibitor was pushed up, and the energies include that."]}}, "log10_rate_of_the_fastest_reaction_per_site_per_second": {"r²SCAN+rVV10": [2.2, 1.5, 1.2], "rev-vdW-DF2": [-0.8, -0.8, -0.7], "optB88-vdW": [1.9, 1.3, 1.0], "HSE06-D3(BJ)": [4.0, 3.4, 2.7], "spread": [4.8, 4.2, 3.4]}, "other_reactions": [{"equation": "MoO₂Cl₂ → MoO₂Cl* + Cl*", "doubts": ["Some of these results are doubtful; see the notes after them."], "r²SCAN+rVV10": {"top_eV": 0.03}, "notes_on_the_results": {"doubts": ["At 400 °C its product mostly falls back.", "Other bonds changed too, or an inhibitor was pushed up, and the energies include that."]}}, {"equation": "O–[C₃H₉Si]* + MoO₂Cl₂ → O–MoOCl₂(O[C₃H₉Si])*, where the inhibitor's group is in square brackets", "doubts": ["Some of these results are doubtful; see the notes after them."], "r²SCAN+rVV10": {"top_eV": 0.26}, "notes_on_the_results": {"doubts": ["At 400 °C its product mostly falls back.", "Its saddle wasn't followed down to the reactants and the products."]}}]}}, "precursor_on_a_layer_with_one_molecule_missing": {"HfO₂": {"note": "These take the layer as given, though r²SCAN+rVV10 doesn't show it to stay at 400 or 550 °C.", "cell": "1.19 nm², with 129 atoms in the slab and its layer, 1×1 k-points and a cutoff of 540 eV", "doubts": ["Some of these results are doubtful; see the notes after them."], "not_searched": ["The clean face's reaction O–H* + MoO₂Cl₂ → O–MoOCl₂(OH)* wasn't searched here."], "whole_molecule": {"held_by": "bonding of its Mo to the face's O, bonding of its O to the face's Hf and hydrogen bonding of its Cl to the face's H", "shortest_distances_Å": {"its Mo to the face's O": 2.08, "its O to the face's Hf": 2.37}, "height_of_its_Mo_above_the_undisturbed_layer's_highest_heavy_atom_Å": -3.4, "bader_charge_of_the_bound_molecule_e": -0.22, "binding_energy_eV": {"r²SCAN+rVV10": -1.61, "rev-vdW-DF2": -1.21, "optB88-vdW": -1.47, "HSE06-D3(BJ)": -1.74, "spread": "0.53 eV (33%)"}, "vibrations": "estimated", "desorption": {"log10_prefactor_per_second_at_400_C": 18.7, "log10_rate_constant_per_second": {"r²SCAN+rVV10": [3.4, 6.8, 9.0], "rev-vdW-DF2": [7.2, 9.8, 11.4], "optB88-vdW": [4.7, 7.8, 9.8], "HSE06-D3(BJ)": [2.1, 5.8, 8.1], "spread": [5.1, 4.0, 3.3]}}}, "fastest_reaction_by_r²SCAN+rVV10_at_400_C": {"equation": "O–H* + MoO₂Cl₂ → O–MoO₂Cl* + HCl", "sort": "exchange of its Cl with the face's O–H", "lengths_at_its_top_Å": {"O–H, parting": 1.11, "H–Cl, forming": 1.7, "Mo–O, forming": 1.92}, "barrier_eV": {"r²SCAN+rVV10": 0.75, "rev-vdW-DF2": 0.68, "optB88-vdW": 0.69, "HSE06-D3(BJ)": 0.73, "spread": "0.07 eV (9%)"}, "top_eV": {"r²SCAN+rVV10": -0.85, "rev-vdW-DF2": -0.54, "optB88-vdW": -0.78, "HSE06-D3(BJ)": -1.02, "spread": "0.48 eV (56%)"}, "reaction_energy_with_the_by_product_in_the_gas_eV": {"r²SCAN+rVV10": -0.74, "rev-vdW-DF2": -0.57, "optB88-vdW": -0.72, "HSE06-D3(BJ)": -0.94, "spread": "0.37 eV (50%)"}, "desorption_barrier_of_the_by_product_eV": {"r²SCAN+rVV10": 0.41, "rev-vdW-DF2": 0.37, "optB88-vdW": 0.47, "HSE06-D3(BJ)": 0.44, "spread": "0.10 eV (24%)"}, "vibrations": "calculated and from the clean face and estimated", "log10_prefactor_per_second_at_400_C": 13.2}, "log10_rate_of_the_fastest_reaction_per_site_per_second": {"r²SCAN+rVV10": [4.2, 4.1, 3.6], "rev-vdW-DF2": [3.6, 2.5, 1.8], "optB88-vdW": [4.2, 3.9, 3.2], "HSE06-D3(BJ)": [4.2, 4.2, 4.0], "spread": [0.6, 1.7, 2.2]}, "other_reactions": [{"equation": "MoO₂Cl₂ → MoO₂Cl* + Cl*", "doubts": ["Some of these results are doubtful; see the notes after them."], "notes_on_the_results": {"doubts": ["Its top is a constrained structure, and no saddle.", "At 400 °C its product mostly falls back.", "No top was located before its product, and none is given. A constrained structure beyond that product stands in for one in its rates, which would be about the same without it.", "Other bonds changed too, or an inhibitor was pushed up, and the energies include that."]}}, {"equation": "O–[C₃H₉Si]* + MoO₂Cl₂ → O–MoOCl₂(O[C₃H₉Si])*, where the inhibitor's group is in square brackets", "r²SCAN+rVV10": {"top_eV": 0.53, "reaction_energy_eV": -1.46}}], "notes_on_the_results": {"doubts": ["D3's coefficients for Mo switch near these structures, by a step of about 0.12 eV for each such atom, so HSE06-D3(BJ)'s values are less sure."]}}}, "comparison": {"about": "These are calculated steps on ideal slabs, and no forecast of whether or where a film grows, even where the methods agree. A rule that we built on such steps called 22 of 50 published cases of selective deposition rightly (44%), where always saying “no selectivity” gets 25. What follows comes from the same states as the rates above. The precursor's uptake is how often an empty site gains it for at least a second. Where the bound molecule stays that long, every collision is assumed to count, less any that a calculated saddle before that state turns back. Otherwise it's the collisions times the chance of its likeliest reaction that leaves its central atom there. It has a range where a product can fall back or carry that atom off, or where the whole molecule, if it ignored its neighbours, would fill most sites but leaves within a second, as the further step that uses that state up takes a second or no time. Where r²SCAN+rVV10 has a by-product leave within that second, its calculated exit is the further step, and gives no range. By our own criterion the inhibitor stays where a lone molecule takes the layer's form within 100 s at 100 Pa, and then can't return to the gas within a second. A form that loses an H to a metal, or an acidic one to a bare metallic nitride's N or a metal's adsorbed O (whose hop to the metal is assumed), stays instead unless it's over 0.2 eV uphill in free energy, with that H adsorbed or gone as H₂ at 0.1 Pa, and always where we lack the H's energy. The layer is then taken to be complete, unless heat removes one of its molecules, or takes one over the top of a scission on a metal (other than a β hydrogen's), within a second, which may only thin it, and the precursor then has no rate. Nor has it where a form that wouldn't last crosses such a top, or loses one of two fragments other than H, sooner than it returns to the gas. Otherwise, where no form stays the surface is taken to be clean, though a few molecules may still break there, and where only another form does, whose layer wasn't calculated, the precursor has no rate. A layer is full by our own cut-off on what a further molecule gains, and a missing molecule's site is as it was before the inhibitor came. Further bonds, cross-links and reactions of a molecule's leftover ligands are left out, and only a few sorts of loss were searched. A form that has given off a by-product is assumed not to return, though on a hydroxylated oxide it might, by taking a neighbouring OH's proton.", "the_inhibitor's_fate": {"NH-covered TiN": {"r²SCAN+rVV10": ["reacts too slowly to stay", "reacts too slowly to stay", "reacts too slowly to stay"], "rev-vdW-DF2": ["reacts too slowly to stay", "reacts too slowly to stay", "reacts too slowly to stay"], "optB88-vdW": ["reacts too slowly to stay", "reacts too slowly to stay", "reacts too slowly to stay"]}, "HfO₂": {"r²SCAN+rVV10": ["stays", "thins or decomposes", "thins or decomposes"], "rev-vdW-DF2": ["stays", "thins or decomposes", "thins or decomposes"], "optB88-vdW": ["stays", "thins or decomposes", "thins or decomposes"], "HSE06-D3(BJ)": ["stays", "thins or decomposes", "thins or decomposes"], "ωB97M-V": ["stays", "thins or decomposes", "thins or decomposes"]}}, "log10_of_the_precursor's_uptake_on_NH-covered TiN_over_that_on_HfO₂": {"without the inhibitor": {"r²SCAN+rVV10": ["-4.4 to -0.4", "-5.6 to -1.0", "-5.3 to -1.5"], "rev-vdW-DF2": ["-7.1 to -4.0", "-6.5 to -3.9", "-6.0 to -3.8"], "optB88-vdW": ["-6.3 to -2.3", "-5.9 to -2.6", "-5.6 to -2.8"], "spread": [3.6, 2.9, 2.3]}}, "at_400_C": {"the inhibitor": "By r²SCAN+rVV10, on NH-covered TiN the inhibitor reacts too slowly to stay, and on HfO₂ it thins or decomposes. On HfO₂ heat removes a better-held molecule of the layer in about 10^-2 s (C₃H₉OSi* + H* → C₃H₁₀OSi, +2.3 eV). What that leaves can differ from the calculated gap.", "without the inhibitor": "By r²SCAN+rVV10, on NH-covered TiN the precursor is taken up by reacting (N–H* + MoO₂Cl₂ → N–MoO₂Cl* + HCl), at about 10^-1 s⁻¹, or at about 10^3 s⁻¹ if the product of another path (N–H* + MoO₂Cl₂ → N–MoOCl₂(OH)*), which can fall back, is used up at once. On HfO₂ the precursor is taken up by reacting (O–H* + MoO₂Cl₂ → O–MoO₂Cl* + HCl), at very roughly 10^4 s⁻¹. On HfO₂ the top is approximate, so the rate is rough. Its calculated uptake is at least tenfold faster on HfO₂ by all 3 methods."}}}